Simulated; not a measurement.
{"formula": "LiVTe2", "space_group": "C2/m", "property": "electric field gradients and quadrupole couplings", "method": {"name": "r²SCAN", "program": "dft", "known_error": "In our tests on 74 crystals, none a known magnet or with a U, 83 quadrupole couplings lay typically 10% from the measured ones, but small ones can be far off, and in four salts with nearly degenerate d orbitals Fe's Mössbauer splittings were mostly 1.6 to 3 times too large."}, "notes": ["The gradients are for atoms at rest. Vzz is the tensor's principal value of largest size. A coupling is the size of eQVzz/h, for the isotope's tabulated quadrupole moment Q (Stone, IAEA, INDC(NDS)-0833, 2021).", "Spin–orbit coupling is left out, which can move the gradients at and beside Te. In our tests it moved some heavy elements' by next to nothing, and Bi's in Bi₂Se₃ by over half.", "The gradients are those of the magnetic state, whose order, uneven filling of the orbitals or slight distortion can give a site a gradient or an asymmetry that the structure's symmetry forbids. Where it makes a site's atoms differ, the largest is given. An NQR line leaves out the hyperfine field of that order, which would split it.", "The remaining notes are on the crystal's structure and ground state.", "r²SCAN can give a metal moments that are too large, or that the real one lacks, and can choose the wrong order."], "caution": "Some of these results are doubtful; see the notes after them.", "values": {"sites": {"Li": {"Vzz_1e21_V_per_m2": -0.03}, "V": {"Vzz_1e21_V_per_m2": -5.22, "asymmetry": 0.76, "Vzz_axis": "towards a neighbouring Te", "isotope": "51V", "quadrupole_coupling_size_MHz": 6.56, "highest_NQR_line_MHz": 1.32}, "Te": {"Vzz_1e21_V_per_m2": 10.2, "asymmetry": 0.92}}}, "structure": {"cell": {"a": 7.21, "b": 3.856, "c": 6.752, "beta": 90.08}, "sites": [["Li", "2a", 0, 0, 0], ["V", "2c", 0, 0, 0.5], ["Te", "4i", 0.3249, 0, 0.7311]], "relaxed_in": "r²SCAN", "starting_structure": "a calculated one from the Alexandria database"}, "ground_state": {"method": "r²SCAN", "program": "dft", "energy_above_hull_meV_per_atom": 23, "magnetic_order": "ferromagnetic"}, "notes_on_the_results": {"notes": ["By Löwdin's projections, V's d orbitals hold 3.78 electrons, and dxy + dx²−y² − (dxz + dyz)/2 − dz² is −0.36, with z along the axis of Vzz. These counts move charge from anions to cations, so they compare only between sites with like neighbours, and to about 0.03 electron. A positive imbalance makes Vzz more positive, but uneven p orbitals, which aren't counted, often outweigh it.", "At Li and Te, a coarser mesh of k-points may change the gradient by up to a quarter, or by 0.04 × 10²¹ V/m² where it is small.", "At Li the asymmetry comes out as 0.92, and 7Li's coupling and highest NQR line as 0.028 and 0.016 MHz. Only Vzz is given as a value, and it shows only that the gradient is near zero, since in a metal so small a one may be mostly the k-mesh's noise.", "Where the asymmetry is near 1, Vzz's sign and axis say little.", "The remaining notes are on the crystal's structure and ground state.", "The crystal's relaxation began in space group P-3m1 with 4 atoms in the primitive cell, and didn't keep that symmetry."]}, "run_times": {"this_property": ["r²SCAN single point with electric field gradients, 2 runs (4 atoms, spin-polarised): 37 s (4,320 k-points) and 5.8 min (10,800 k-points) on 16 vCPUs.", "r²SCAN single point (4 atoms, 2,160 k-points, spin-polarised): 78 s on 16 vCPUs (Intel Xeon).", "Together these used 2.1 vCPU-hours."]}}